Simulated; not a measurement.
{"material": "amorphous Zr₀.₆Ge₀.₄O₂ on Si", "family": "amorphous insulators on silicon, germanium and other cubic channels", "design": {"channel": "Si", "host": "Zr", "guest": "Ge", "share": 0.4, "nitrogen": 0}, "what": "one cell of amorphous Zr₀.₆Ge₀.₄O₂", "formula": "Zr21Ge14O70", "method": "Quenched from the melt with the learned potential PET-MAD, which also gave the vibrations, and relaxed with its cell in r²SCAN (our DFT code). The gap with vibrations is from one snapshot, so its difference from the gap at rest is noisy. A gap is at Γ. It passes over one filled level for every 20 anions, and up to as many empty ones that are spread over fewer than ten atoms. The optical permittivity is from r²SCAN in VASP.", "check_against_measurements": {"summary": "This method failed its check, against internal photoemission from one group on 12 channels and photoemission from seven groups on silicon. Between channels, a change in the insulator's conduction edge over the channel's valence edge was 0.68 eV off (root mean square), where 0.5 was allowed and predicting no change gives 0.70. A change of insulator was 0.69 eV off for electrons, against 0.64, and 0.87 for holes, against 0.92. Without silica, both were about twice as far off as predicting no change. Against internal photoemission, the conduction edges of insulators other than silica lay 0.5 eV too low on silicon, on average, and 0.5 eV too high on germanium. Barriers for holes were 0.7 eV too high on average, and Al₂O₃'s and HfO₂'s on silicon 0.9 to 2.3 eV too high. Nine of the alloy channels weren't compared, SiGe among them. The channel's gap, which the barrier for electrons subtracts, is unchecked, as are the density, the permittivity and the bonds.", "properties": {}}, "caveats": ["By our own rule, a cell is partly crystallised if its cations' strongest Bragg peak is over half a perfect crystal's. Glassy ones have 0.15 to 0.4 of it, and some lie between.", "The hybrid's gaps of these glasses can miss those of real films by about 2 eV either way. Silica's is 9.9 eV against a measured 8.9 (Afanas'ev and Stesmans, 2000)."], "quench_ps": 14.1, "partly_crystallised": false, "density_g_cm3": 4.378, "optical_permittivity_zz": 3.504, "gap_ev": {"r2scan": 4.195, "hse06": 5.316, "dielectric_dependent_pbe0": 6.421, "dielectric_dependent_pbe0_with_vibrations": 6.127}, "cations": {"Ge": {"anions_around": 4.071, "median_bond_angstrom": 1.759}, "Zr": {"anions_around": 6.095, "median_bond_angstrom": 2.129}}, "largest_force_left_ev_angstrom": 0.031, "structure_from_learned_potential": {"lattice_angstrom": [[11.614, 0.0, 0.0], [0.0, 11.614, 0.0], [0.0, 0.0, 11.614]], "sites_fractional": [["Zr", 0.2627, 0.6096, 0.9589], ["O", 0.9367, 0.0814, 0.6908], ["Zr", 0.7137, 0.5876, 0.3518], ["Zr", 0.3724, 0.7161, 0.5074], ["Ge", 0.979, 0.9979, 0.3328], ["O", 0.6913, 0.1458, 0.5994], ["O", 0.0957, 0.9791, 0.4206], ["Zr", 0.7752, 0.0186, 0.6966], ["Zr", 0.5701, 0.6111, 0.8722], ["O", 0.526, 0.8258, 0.4989], ["Zr", 0.2337, 0.7412, 0.2668], ["O", 0.553, 0.0645, 0.04], ["O", 0.0984, 0.3094, 0.6754], ["O", 0.2918, 0.7639, 0.8799], ["O", 0.3205, 0.9741, 0.9437], ["O", 0.0302, 0.0094, 0.1891], ["O", 0.8605, 0.6968, 0.7643], ["Ge", 0.4138, 0.1655, 0.4137], ["O", 0.3421, 0.2885, 0.6963], ["O", 0.1856, 0.6432, 0.6558], ["O", 0.9588, 0.2569, 0.171], ["Zr", 0.0068, 0.1977, 0.7903], ["O", 0.3221, 0.0654, 0.3524], ["Ge", 0.37, 0.3958, 0.8025], ["Ge", 0.8415, 0.1871, 0.2382], ["O", 0.4229, 0.1373, 0.8333], ["Zr", 0.6796, 0.2764, 0.4873], ["O", 0.4018, 0.7591, 0.6695], ["O", 0.7413, 0.2782, 0.3056], ["O", 0.7064, 0.879, 0.076], ["O", 0.9504, 0.7459, 0.5308], ["O", 0.2466, 0.6813, 0.115], ["O", 0.7402, 0.8629, 0.6395], ["O", 0.8797, 0.8841, 0.3436], ["Ge", 0.2872, 0.0653, 0.8266], ["O", 0.1693, 0.1495, 0.8532], ["O", 0.4941, 0.4726, 0.7583], ["Zr", 0.5154, 0.1605, 0.6807], ["Ge", 0.8679, 0.6519, 0.6171], ["O", 0.4571, 0.844, 0.0825], ["O", 0.6424, 0.4434, 0.43], ["O", 0.4264, 0.5807, 0.9629], ["Ge", 0.9723, 0.7487, 0.8544], ["Ge", 0.5346, 0.8356, 0.3462], ["O", 0.0679, 0.8321, 0.7774], ["Zr", 0.2209, 0.7984, 0.7089], ["O", 0.3335, 0.2887, 0.4555], ["O", 0.2142, 0.2161, 0.0982], ["Ge", 0.0355, 0.4842, 0.967], ["O", 0.731, 0.387, 0.6375], ["O", 0.8724, 0.635, 0.3255], ["O", 0.1724, 0.4676, 0.035], ["O", 0.6879, 0.4896, 0.2085], ["Zr", 0.3171, 0.4561, 0.3904], ["Zr", 0.5204, 0.2171, 0.9783], ["O", 0.2107, 0.436, 0.5467], ["O", 0.6072, 0.2518, 0.8164], ["O", 0.5466, 0.2152, 0.3638], ["O", 0.2725, 0.9798, 0.7015], ["O", 0.9707, 0.1044, 0.9543], ["Zr", 0.106, 0.4899, 0.6927], ["O", 0.0661, 0.6245, 0.8975], ["O", 0.846, 0.2616, 0.819], ["O", 0.6723, 0.6257, 0.0059], ["Zr", 0.8377, 0.9713, 0.0091], ["Ge", 0.7286, 0.3402, 0.7828], ["O", 0.9538, 0.5296, 0.6327], ["O", 0.7054, 0.4655, 0.8652], ["O", 0.4483, 0.5554, 0.5085], ["O", 0.5751, 0.9977, 0.7154], ["O", 0.766, 0.0039, 0.8636], ["Zr", 0.2426, 0.0077, 0.5019], ["O", 0.9155, 0.4938, 0.0515], ["Ge", 0.9455, 0.7532, 0.3803], ["Ge", 0.2277, 0.2885, 0.5879], ["O", 0.5669, 0.9569, 0.267], ["Ge", 0.4066, 0.8504, 0.9398], ["O", 0.793, 0.0895, 0.1377], ["Zr", 0.5741, 0.8305, 0.6784], ["O", 0.4502, 0.2587, 0.1384], ["O", 0.1815, 0.1515, 0.5581], ["O", 0.0748, 0.76, 0.3059], ["Zr", 0.5891, 0.5041, 0.6018], ["O", 0.6138, 0.7159, 0.3098], ["O", 0.2628, 0.6239, 0.386], ["Zr", 0.5792, 0.3436, 0.2297], ["O", 0.612, 0.6504, 0.7055], ["O", 0.4403, 0.4409, 0.2642], ["O", 0.5382, 0.3096, 0.5785], ["O", 0.385, 0.8045, 0.3366], ["O", 0.6439, 0.3286, 0.0582], ["O", 0.9247, 0.8231, 0.9725], ["O", 0.4241, 0.0898, 0.5461], ["Ge", 0.5772, 0.9369, 0.1141], ["O", 0.2408, 0.832, 0.5299], ["O", 0.3886, 0.3411, 0.9426], ["Zr", 0.7456, 0.4809, 0.0419], ["O", 0.7428, 0.6115, 0.5354], ["O", 0.2179, 0.4019, 0.2666], ["O", 0.0303, 0.3975, 0.8485], ["Zr", 0.297, 0.3552, 0.1246], ["O", 0.5269, 0.7982, 0.8601], ["O", 0.8962, 0.1207, 0.3647], ["Zr", 0.0603, 0.1461, 0.0913], ["O", 0.2547, 0.4913, 0.8123]]}, "structure_after_r2scan": {"lattice_angstrom": [[11.609, -0.148, -0.194], [-0.148, 11.747, -0.331], [-0.194, -0.331, 11.285]], "sites_fractional": [["Zr", 0.249, 0.6276, 0.9805], ["O", 0.9569, 0.0544, 0.6804], ["Zr", 0.6616, 0.596, 0.3635], ["Zr", 0.3899, 0.7218, 0.4952], ["Ge", 0.9968, 0.9892, 0.3124], ["O", 0.6898, 0.1422, 0.5891], ["O", 0.1311, 0.9367, 0.3587], ["Zr", 0.7866, 0.0271, 0.6966], ["Zr", 0.5432, 0.6341, 0.8862], ["O", 0.5298, 0.8482, 0.5064], ["Zr", 0.1985, 0.7641, 0.2943], ["O", 0.5632, 0.068, 0.0399], ["O", 0.0967, 0.2974, 0.6617], ["O", 0.2925, 0.7649, 0.8819], ["O", 0.3179, 0.9841, 0.9433], ["O", 0.0158, 0.0025, 0.158], ["O", 0.8606, 0.6911, 0.7676], ["Ge", 0.4132, 0.1726, 0.4011], ["O", 0.3391, 0.2886, 0.6935], ["O", 0.172, 0.634, 0.6602], ["O", 0.9716, 0.2579, 0.1786], ["Zr", 0.017, 0.1858, 0.7782], ["O", 0.3209, 0.0738, 0.3294], ["Ge", 0.3638, 0.3991, 0.8071], ["Ge", 0.8599, 0.1878, 0.2496], ["O", 0.427, 0.1385, 0.8287], ["Zr", 0.6861, 0.2776, 0.4917], ["O", 0.4011, 0.7589, 0.6661], ["O", 0.7606, 0.2764, 0.3209], ["O", 0.7112, 0.8795, 0.0728], ["O", 0.9361, 0.738, 0.5319], ["O", 0.2266, 0.7231, 0.1284], ["O", 0.7413, 0.8669, 0.6429], ["O", 0.8906, 0.8909, 0.3467], ["Ge", 0.2927, 0.0635, 0.8173], ["O", 0.1773, 0.147, 0.8395], ["O", 0.4906, 0.4791, 0.7742], ["Zr", 0.5212, 0.1597, 0.6767], ["Ge", 0.8641, 0.6405, 0.6178], ["O", 0.4592, 0.8597, 0.0926], ["O", 0.6298, 0.4344, 0.4271], ["O", 0.4107, 0.5914, 0.9895], ["Ge", 0.9775, 0.7456, 0.8588], ["Ge", 0.5163, 0.8558, 0.3475], ["O", 0.0744, 0.8259, 0.7838], ["Zr", 0.2189, 0.7893, 0.6994], ["O", 0.3363, 0.2931, 0.4503], ["O", 0.2235, 0.2235, 0.0862], ["Ge", 0.0318, 0.4815, 0.973], ["O", 0.7364, 0.3896, 0.6426], ["O", 0.8014, 0.672, 0.3201], ["O", 0.1741, 0.477, 0.0399], ["O", 0.6713, 0.4966, 0.215], ["Zr", 0.308, 0.4619, 0.3915], ["Zr", 0.5259, 0.217, 0.9798], ["O", 0.2052, 0.4284, 0.5428], ["O", 0.6148, 0.2551, 0.8189], ["O", 0.5511, 0.2148, 0.361], ["O", 0.2813, 0.9733, 0.6877], ["O", 0.977, 0.1182, 0.9478], ["Zr", 0.1009, 0.4798, 0.6918], ["O", 0.061, 0.6185, 0.9012], ["O", 0.8409, 0.2158, 0.7696], ["O", 0.6676, 0.6094, 0.9955], ["Zr", 0.8493, 0.969, 0.0183], ["Ge", 0.7459, 0.3244, 0.781], ["O", 0.9495, 0.5207, 0.6244], ["O", 0.7732, 0.4334, 0.8838], ["O", 0.4561, 0.5594, 0.5099], ["O", 0.5811, 0.005, 0.7207], ["O", 0.782, 0.9976, 0.8651], ["Zr", 0.2658, 0.9947, 0.4842], ["O", 0.9247, 0.4988, 0.073], ["Ge", 0.919, 0.7502, 0.3792], ["Ge", 0.2264, 0.28, 0.5758], ["O", 0.5881, 0.9593, 0.2759], ["Ge", 0.3996, 0.8628, 0.9481], ["O", 0.7951, 0.0901, 0.1472], ["Zr", 0.5817, 0.838, 0.6875], ["O", 0.4535, 0.2572, 0.1381], ["O", 0.1916, 0.1366, 0.5336], ["O", 0.0411, 0.709, 0.3069], ["Zr", 0.5839, 0.4986, 0.6149], ["O", 0.5357, 0.7077, 0.3283], ["O", 0.2742, 0.6322, 0.3752], ["Zr", 0.5817, 0.3448, 0.2393], ["O", 0.6051, 0.6525, 0.7211], ["O", 0.4341, 0.4372, 0.2646], ["O", 0.541, 0.3099, 0.5868], ["O", 0.3636, 0.8524, 0.3543], ["O", 0.6532, 0.3251, 0.0678], ["O", 0.9333, 0.8215, 0.982], ["O", 0.4286, 0.0891, 0.5301], ["Ge", 0.5894, 0.9467, 0.1159], ["O", 0.2346, 0.8174, 0.5181], ["O", 0.3952, 0.3457, 0.9456], ["Zr", 0.7524, 0.4797, 0.0524], ["O", 0.7281, 0.6051, 0.5436], ["O", 0.2122, 0.4041, 0.2607], ["O", 0.0238, 0.3876, 0.8494], ["Zr", 0.3076, 0.3643, 0.1212], ["O", 0.522, 0.814, 0.8704], ["O", 0.9396, 0.1191, 0.3642], ["Zr", 0.0708, 0.1523, 0.0894], ["O", 0.2501, 0.4918, 0.8156]]}, "run_times": ["r²SCAN and HSE06 on the channel's crystal in our DFT code (8 atoms): 26 s on 16 vCPUs (Intel Xeon).", "melt, quench and vibrations of the glass with PET-MAD, 6 runs (105 atoms): 1,960 to 2,184 s each on 4 vCPUs (AMD EPYC).", "r²SCAN relaxation of the glass in our DFT code, 6 runs (105 atoms): 187 to 581 s each on 16 vCPUs (AMD EPYC, Intel Xeon).", "levels of the glass in our DFT code, once with HSE06 and twice with dielectric-dependent PBE0, 6 runs (105 atoms): 316 to 490 s each on 16 vCPUs (AMD EPYC).", "melt and quench of the insulator on the channel with PET-MAD, 10 runs (224 atoms): 482 to 1,218 s each on 16 vCPUs (AMD EPYC, Intel Xeon).", "r²SCAN relaxation of the stack in our DFT code, 10 runs (224 atoms): 126 to 474 s each on 16 vCPUs (AMD EPYC, Intel Xeon)."]}